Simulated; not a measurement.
{"step": "Al(CH3CH(CH2)CH3)2* + ZrCpCl3* → Al(CH3CH(CH2)CH3)2Cl* + ZrCpCl2*", "abbreviations": {"CH3CH(CH2)CH3": "isobutyl, C4H9", "Cp": "cyclopentadienyl, C5H5"}, "face": "D0₂₃-ZrAl₃(110)", "about": "Part of a network of reactions for the thermal atomic layer deposition of ZrAl3 on itself. The slab was cut from the crystal at rev-vdW-DF2's lattice (a = 4.007, c = 17.296 Å), and is 8.6 Å thick, with its lowest 57% of atoms held and Al outermost. In rev-vdW-DF2 it had the lowest surface energy of 26 endings of 5 low-index faces that aren't polar, each in its smallest cell, at chemical potentials midway between those of the film's equilibria with its two neighbouring solids. In rev-vdW-DF2's tests of this slab with Cl, CO and an adatom, a finer k-mesh than the energies' moved an energy of adsorption by up to 0.03 eV (1.9%), a wider cell (where the site was the same) by 0.01 eV (0.7%), and more held layers by 0.05 eV (3.6%), where the percentages are of those energies' mean size. The film is taken to be this form of the crystal, though it may grow in another, or be amorphous.", "method": "Plane-wave PAW DFT in our DFT code. rev-vdW-DF2 made the structures and vibrations, from starts that learned potentials proposed, and r²SCAN+rVV10, optB88-vdW and RPBE are single points on those structures. optB88-vdW is close kin to rev-vdW-DF2, so their agreement shows little, and RPBE has no dispersion, so it binds large fragments too weakly. A star marks what is adsorbed. Each fragment is alone in its cell on a clean face, where a film that grows is crowded and rough. Energies are electronic, with no zero-point energy unless they say so. The slab is Al110Zr30, with its lowest 80 atoms held, in a cell of 2.45 nm² by 27.5 Å, with a dipole correction. Its k-mesh is 2×2 shifted for structures and 2×2 shifted for energies, which are extrapolated from a Gaussian smearing of 0.2 eV. Each energy had a search for lower electronic states. rev-vdW-DF2's also tested for a magnet, and the other methods have spin only where it found one. Wavenumbers are with the slab held still, so by the reduced mass the stretch of a bond to one of its atoms is too low, by up to about half where that atom is much the lighter. Reactants and products are each at their lowest found, and apart, from runs that aren't among those timed here. For a metal complex that any cycle doses, a whole silane, H2, O2, O3 and N2O, that is only among the forms in which it lands from the gas. Atoms count as bonded within 1.22 times the sum of their covalent radii plus 0.1 Å, and hollows of different stacking aren't told apart.", "search": "The learned potential PET-MAD began 18 scans and 40 guesses with the bonds half made, and refined the lowest, which it also tried at 24 other places. Another learned potential climbed from 32 copies of the lowest tops. DFT tried 3 of the lowest paths, and a lower one may exist. Moves between sites and conformers are taken to be faster than the step. One calculator jumped between all these structures, which is the likely cause of any warning on its trajectory's energy.", "known_errors": ["Against 15 barriers of small molecules on Ru, Rh, Ir and NiAl, derived from measurements (three are those of functionals that match molecular beams, one of them RPBE), the mean absolute error was 0.41 eV (46% of the mean size) in rev-vdW-DF2, 0.50 (55%) in r²SCAN+rVV10, 0.35 (39%) in optB88-vdW and 0.16 (18%) in RPBE. On average rev-vdW-DF2 put the 7 from the gas 0.56 eV (77%) too low, the 5 splittings on the surface 0.29 eV (31%) too low and the 3 recombinations 0.28 eV (22%) too high. In rev-vdW-DF2, 29 differences between them of over 0.2 eV (0.87 on average) were 58% off, and 86% had the right sign. So rev-vdW-DF2 missed our pass mark (0.2 eV and 25%, with differences under 50% off and 85% right in sign). RPBE met it. Trends between faces are barely tested. No measured case had a halogen, a precursor or a large ligand, or was on Mo or a silicide.", "In all 26 whole reactions that were checked against tabulated enthalpies (of metal halides, carbonyls and RuO₄), all four methods put the way from the gaseous precursor to the film too far uphill, by a mean 1.6 to 1.9 eV a molecule (47% to 57% of the mean size). Their spread doesn't show this error, and how it's shared among the steps is unknown.", "A random 162 steps were searched again on PET-MAD alone, about three times as hard and from another seed. In rev-vdW-DF2 its top was over 0.1 eV lower (about 14% of a typical barrier) in 24, and that much higher in 11. Only 10 of the lower ones were converged saddles that lead to the products, and those were at most 0.5 eV lower.", "As a test of the program alone, VASP made r²SCAN+rVV10 single points on the same structures for 1099 steps of smaller fragments without spin. Its barriers differed from our DFT code's by a mean 0.004 eV (0.6% of their mean size), and by at most 0.03."], "outcome": "On the lowest proposed path DFT couldn't converge this step's saddle, so the barrier is only an estimate, which may be too high or too low. The top is no stationary point: DFT relaxed it with its reacting coordinates held where PET-MAD's path was highest, and with springs on any other bond within the adsorbate that was about to part. ", "reaction_energy_eV": {"rev-vdW-DF2": -0.38, "r²SCAN+rVV10": -0.43, "optB88-vdW": -0.37, "RPBE": -0.42, "range": "0.06 eV, 15% of their mean size (0.06 eV without RPBE)", "signs": "agree"}, "in_rev-vdW-DF2": {"apart": {"Al(CH3CH(CH2)CH3)2*": "Al to 3 Al and 1 Zr; C to 1 Al", "ZrCpCl3*": "Zr to 4 Al and 1 Zr; Cl to 1 Al (×3)", "Al(CH3CH(CH2)CH3)2Cl*": "Al to 3 Al and 1 Zr; C to 1 Al; Cl to 1 Al", "ZrCpCl2*": "Zr to 5 Al; Cl to 1 Al (×2)"}, "at_the_top": {"bonds_to_the_slab_Å": {"Al1–Al(s)": [2.65, 2.97, 3.06], "Al1–Zr(s)": [2.83], "C2–Al(s)": [2.18], "Zr28–Al(s)": [3.07, 3.23, 3.26, 3.34], "Zr28–Zr(s)": [3.28], "Cl39–Al(s)": [2.4], "Cl40–Al(s)": [2.42, 2.67], "Cl41–Al(s)": [2.33]}, "own_bonds_Å": {"Al1–C2": 2.34, "C2–C5": 1.54, "C5–C7": 1.53, "C5–C11": 1.53, "Al1–C15": 2.0, "C15–C18": 1.53, "C18–C20": 1.53, "C18–C24": 1.53, "Zr28–C29": 2.51, "Zr28–C31": 2.53, "C29–C31": 1.42, "Zr28–C33": 2.57, "C31–C33": 1.42, "Zr28–C35": 2.54, "C33–C35": 1.42, "Zr28–C37": 2.51, "C29–C37": 1.42, "C35–C37": 1.42, "Zr28–Cl39": 2.56, "Zr28–Cl41": 2.59}, "bader_charge_e": -1.76, "bader_charges_e": {"Al1": 1.03, "C2": -0.84, "C5": 0.08, "C7": 0.01, "C11": 0.02, "C15": -0.66, "C18": 0.08, "C20": 0.02, "C24": 0.03, "Zr28": 1.62, "C29": -0.14, "C31": -0.15, "C33": -0.18, "C35": -0.14, "C37": -0.14, "Cl39": -0.77, "Cl40": -0.84, "Cl41": -0.78}, "work_function_eV": {"clean": 4.21, "with_it": 3.87}, "d_band_centre_of_the_bonded_atoms_when_clean_eV": 1.24, "largest_move_of_a_slab_atom_Å": 0.21, "wavenumbers_cm-1": "92i 34 34 38 49 54 58 59 63 68 77 81 105 110 111 123 139 143 149 160 162 170 180 197 206 207 230 237 239 251 256 273 277 293 296 301 344 371 385 398 422 484 547 588 590 595 638 793 796 804 809 813 827 827 887 889 890 893 923 928 939 942 976 995 1002 1010 1042 1050 1052 1056 1119 1139 1146 1147 1160 1175 1184 1246 1271 1273 1283 1292 1343 1346 1355 1361 1361 1361 1371 1383 1412 1418 1423 1425 1430 1436 1442 1445 1447 1449 2737 2750 2842 2866 2892 2907 2909 2925 2927 2941 2948 2975 2985 2991 2994 2997 3002 3012 3108 3131 3141 3148 3155"}}, "notes": ["Whatever has over nine atoms other than H is in a wider cell than the rest. Each energy is taken against its own cell's clean slab."], "run_times": ["a search for a fragment's poses with the learned potential PET-MAD (167 atoms): 1,489 s on 16 vCPUs (AMD EPYC).", "a search for a step's saddles with the learned potential PET-MAD (181 atoms): 5,021 s on 16 vCPUs (AMD EPYC).", "rev-vdW-DF2 search for a saddle and its ends in our DFT code, with the learned potential PET-MAD choosing the steps, 2 runs (181 atoms): 980 to 5,124 s each on 16 vCPUs (AMD EPYC, Intel Xeon).", "rev-vdW-DF2 relaxation of a slab in our DFT code (140 atoms): 65 s on 16 vCPUs (AMD EPYC).", "rev-vdW-DF2 single point on a slab in our DFT code, with a search for lower electronic states, 3 runs (140 to 181 atoms): 54 to 842 s each on 16 vCPUs (AMD EPYC, Intel Xeon).", "r²SCAN+rVV10 single point on a slab in our DFT code, with a search for lower electronic states, 2 runs (140 to 181 atoms): 318 to 661 s each on 16 vCPUs (Intel Xeon).", "optB88-vdW single point on a slab in our DFT code, with a search for lower electronic states, 2 runs (140 to 181 atoms): 87 to 175 s each on 16 vCPUs (Intel Xeon).", "RPBE single point on a slab in our DFT code, with a search for lower electronic states, 2 runs (140 to 181 atoms): 33 to 368 s each on 16 vCPUs (AMD EPYC, Intel Xeon).", "searches for saddles and their ends with a learned potential, and not DFT (181 atoms): 17 s on one shared H100.", "rev-vdW-DF2 force constants of an adsorbate by finite differences in our DFT code, 7 runs (181 atoms): 1,489 to 4,182 s each on 16 vCPUs (AMD EPYC, Intel Xeon)."]}